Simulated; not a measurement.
{"formula": "AgC4NH12Se5", "space_group": "Cc", "property": "a calculation that gave no result", "of": {"calculation": "a search for hops corrected by DFT", "settings": {"ion": "Ag", "by": "interstitial", "directions": 1}}, "method": {"name": "a search for hops corrected by DFT, for the crystal as relaxed in r²SCAN+rVV10", "program": "UPET 0.3.1, and the DFT code"}, "notes": ["The remaining notes are on the crystal's structure and ground state.", "r²SCAN+rVV10 puts Cu's and Ag's filled d levels too high, so such a compound's gap is typically 0.6 to 1.1 eV too narrow, and can close."], "structure": {"cell": {"a": 11.196, "b": 18.442, "c": 7.407, "beta": 125.62}, "sites": [["Ag", "4a", -0.0115, 0.0174, -0.0124], ["C", "4a", 0.0475, 0.3138, 0.0404], ["C", "4a", 0.0638, 0.3145, 0.7261], ["C", "4a", 0.0893, 0.4275, 0.9175], ["C", "4a", 0.2827, 0.3358, 0.1015], ["N", "4a", 0.1208, 0.3481, 0.946], ["H", "4a", 0.07, 0.2558, 0.0564], ["H", "4a", 0.0858, 0.2564, 0.7512], ["H", "4a", 0.0928, 0.338, 0.2025], ["H", "4a", 0.1209, 0.3392, 0.6626], ["H", "4a", 0.1363, 0.4509, 0.0809], ["H", "4a", 0.1411, 0.4509, 0.844], ["H", "4a", 0.3018, 0.2775, 0.112], ["H", "4a", 0.3214, 0.3579, 0.2633], ["H", "4a", 0.3365, 0.3629, 0.0364], ["H", "4a", 0.4299, 0.1758, 0.4271], ["H", "4a", 0.4462, 0.1749, 0.1146], ["H", "4a", 0.4705, 0.0651, 0.3095], ["Se", "4a", 0.1714, 0.1191, 0.0222], ["Se", "4a", 0.2102, 0.1512, 0.541], ["Se", "4a", 0.223, 0.065, 0.789], ["Se", "4a", 0.3416, 0.432, 0.6363], ["Se", "4a", 0.4594, 0.3205, 0.7958]], "relaxed_in": "r²SCAN+rVV10", "starting_structure": "a calculated one from the Materials Project"}, "ground_state": {"method": "r²SCAN+rVV10", "program": "dft", "energy_above_hull_meV_per_atom": 89, "magnetic_order": "none"}, "notes_on_the_results": {"notes": ["No barrier is given for interstitial Ag, since one candidate hop's saddle wasn't reached or wasn't sought, and the learned potential's rough energy halfway along it, 0.25 eV in this supercell, leaves open that this hop gives a lower path, once 0.05 eV is allowed for that energy's error. The search ran in the learned potential PET-MAD, in a supercell of 92 atoms that repeats every 11.1 Å, with the crystal's lattice held. The interstitial is made by adding Ag⁺, against a uniform background charge. As the potential relaxes it, without DFT, the interstitial can rest in several forms. Form A is at (0.23, 0.05, 0.38), with 4 Se at 2.61 to 2.97 Å, 3 more Se at 3.41 to 3.70 Å, 3 C at 3.89 to 4.43 Å, 2 Ag at 2.92 to 3.09 Å, 3 H at 3.05 to 3.39 Å and 1 more H at 3.84 Å (1 atom of Se has moved 1.1 Å). Form B, which is 0.15 eV higher, is a pair of Ag atoms 2.77 Å apart that share one Ag site (2 atoms of Se have moved up to 1.3 Å). Form C, which is 0.26 eV higher, is a pair of Ag atoms 2.71 Å apart that share one Ag site. Form D, which is 0.40 eV higher, is at (0.55, 0.08, 0.94), with 2 Se at 2.56 Å, 3 C at 3.10 to 3.39 Å, 6 H at 2.60 to 2.95 Å and 1 more H at 3.07 Å. Form F, which is 0.54 eV higher, is at (0.77, 0.28, 0.30), with 3 Se at 2.57 to 2.98 Å, 1 more Se at 3.01 Å, 3 C at 3.15 to 3.30 Å, 3 H at 2.36 to 2.55 Å and 1 more H at 3.15 Å (2 atoms of Se have moved up to 1.4 Å). Form H, which is 0.52 eV higher, is at (0.87, 0.27, 0.24), with 2 Se at 2.47 Å, 3 C at 3.15 to 3.57 Å and 7 H at 2.75 to 3.19 Å. Form E is 0.47 eV higher, G is 0.54 eV higher, I is 0.53 eV higher and J is 0.57 eV higher. In r²SCAN+rVV10, with the potential's correction for the cell's size, form A is the lowest, and form C is 0.35 eV higher. Energies are counted from the interstitial's lowest form, and the potential's values, with the same correction for the cell's size, are in brackets. Those values, all of the potential's other figures below and the lengths of the hops come from structures that the potential relaxed and DFT didn't. The interstitial's hops calculated in r²SCAN+rVV10 are one from form A to form C, in which 2 atoms move, but not in step, by 2.04 and 1.61 Å, with its saddle at 0.36 eV (0.27); one from form A to form C, in which 2 atoms move, but not in step, by 2.53 and 1.14 Å, at 0.37 eV (0.28); one from form A to form A, in which 2 atoms move, but not in step, by 3.40 and 2.62 Å, at 0.37 eV (0.32). The potential's own energies, on structures that it relaxed and DFT didn't, give 0.28 eV. Taken as they stand, DFT's give a path along c at 0.37 eV, which includes 0.00 eV for the cell's size, from structures that the potential relaxed and DFT didn't. That figure is at best an upper limit, and doesn't count as a value. In the supercell the potential has 0.28 eV for the saddle that limits its own easiest path, and on the same structures, with no atom moved, a second potential, PET-OMat, has 0.44 eV."]}, "run_times": {"this_calculation": ["The learned potential PET-MAD, relaxations and nudged elastic bands for an interstitial's hops, then single points of the smaller cell in PET-OMat (93 atoms, at least 29 paths, minima and saddles relaxed again with 277 atoms): 5.3 h on 16 vCPUs (AMD EPYC).", "The learned potential PET-MAD, finite-difference Hessian to precondition DFT's steps, 5 runs (93 atoms): 64 s to 1.9 min each on 4 vCPUs, summing to 7.2 min.", "r²SCAN+rVV10 single point, 15 runs (93 atoms, 1 k-point, charged cell): 15 to 28 s each on 4 vCPUs (AMD EPYC), summing to 6.0 min.", "Together these used 86 vCPU-hours."]}}